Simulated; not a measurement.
{"formula": "Cs2SO4", "space_group": "Pnma", "property": "the optical frequencies, with the atoms that move in each", "method": {"name": "lattice dynamics at Γ, starting from the crystal as relaxed in PBE+D3", "program": "our DFT code", "run_in": "PBE+D3", "as_run": ["Our DFT code calculated the vibrations at Γ by perturbation theory in PBE+D3, for the relaxed crystal."], "in_general": "The harmonic frequencies at the zone centre of the primitive cell are calculated in the ground state's own method and magnetic order, for a metal or an insulator. They leave out the longitudinal shift, anharmonicity and the rest of the zone, so they can't show that a crystal is stable. Against 15 or more crystals' measurements, r²SCAN's and HSE06's highest frequency was typically 2 or 3% off, more if soft. Our DFT code gives the force constants, or VASP the forces on displaced atoms, from which our own scripts take them. The scripts impose the crystal's symmetry and the acoustic sum rule, and find the modes."}, "notes": ["Our DFT code calculated the vibrations at Γ by perturbation theory in PBE+D3, for the relaxed crystal."], "structure": {"cell": {"a": 8.297, "b": 6.283, "c": 11.015}, "sites": [["Cs", "4c", 0.0108, 0.25, 0.1988], ["Cs", "4c", 0.3261, 0.25, 0.9093], ["S", "4c", 0.2604, 0.25, 0.5826], ["O", "4c", 0.2031, 0.25, 0.4529], ["O", "4c", 0.4405, 0.25, 0.5872], ["O", "8d", 0.1964, 0.0548, 0.6451]], "relaxed_in": "PBE+D3", "starting_structure": "a measured one from the Crystallography Open Database"}, "values": {"lowest_optical_vibration_at_Γ_in_cm⁻¹": 36, "highest_vibration_at_Γ_without_the_longitudinal_shift_in_cm⁻¹": 1090}, "notes_on_the_results": {"notes": ["Optical vibrations at Γ in cm⁻¹, each with the element that has the largest share of its kinetic energy: 36 (78% Cs), 41 (87% Cs), 45 (74% Cs), 46 (95% Cs), 47 (89% Cs), 47 (99% Cs), 51 (90% Cs), 53 (98% Cs), 55 (98% Cs), 55 (79% Cs), 55 (98% Cs), 57 (75% Cs), 58 (87% Cs), 60 (99% Cs), 60 (95% Cs), 65 (91% Cs), 66 (93% Cs), 67 (91% Cs), 69 (86% Cs), 77 (71% O), 78 (82% Cs), 79 (72% O), 81 (84% Cs), 91 (64% O), 93 (80% O), 93 (78% O), 96 (79% O), 97 (58% O), 98 (62% O), 100 (58% O), 101 (94% O), 101 (84% O), 102 (95% O), 102 (66% O), 103 (84% O), 108 (90% O), 110 (74% O), 110 (69% O), 112 (77% O), 113 (59% O), 114 (68% O), 115 (79% O), 118 (86% O), 121 (67% O), 132 (65% O), 414 (100% O), 417 (100% O), 418 (100% O), 419 (100% O), 420 (100% O), 421 (100% O), 421 (100% O), 422 (100% O), 571 (78% O), 572 (78% O), 573 (79% O), 574 (78% O), 575 (78% O), 575 (78% O), 576 (78% O), 576 (78% O), 578 (78% O), 578 (81% O), 579 (79% O), 584 (81% O), 921 (100% O), 921 (100% O), 921 (100% O), 921 (100% O), 1032 (54% O), 1038 (54% O), 1039 (54% O), 1040 (54% O), 1040 (54% O), 1041 (54% O), 1042 (54% O), 1058 (55% O), 1070 (55% O), 1073 (54% O), 1085 (54% O), 1090 (54% O). In a polar crystal these are the transverse frequencies.", "Each element's frequency in cm⁻¹, if one of its atoms moved in every primitive cell, all in step, with the other atoms held, as a root mean square over sites and directions: Cs 64, S 764 and O 565. The root mean square of all the frequencies at Γ, with the three acoustic ones as zero, is 517 cm⁻¹."]}, "run_times": {"this_calculation": ["Our DFT code, PBE+D3 DFPT Γ-point phonons with their ground state (28 atoms, 16 k-points): 3.4 min on 16 vCPUs (AMD EPYC)."]}}